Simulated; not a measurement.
{"formula": "CdZnSe2", "space_group": "P-4m2", "property": "barrier to an ion's migration", "of": {"ion": "Zn", "charge": 2, "mechanism": "vacancy", "path": "the easiest"}, "method": {"name": "r²SCAN+rVV10 in a supercell, on paths from nudged elastic bands in the learned potential PET-MAD", "program": "The DFT code, with UPET 0.3.1 and ASE 3.30 for the paths", "known_error": "For doubly charged ions in crystals without moments we have compared only four barriers with measurements, which plain r²SCAN missed by 0.1 to 0.3 eV, three of them too low."}, "notes": ["The barrier is the least energy, above the lowest form of one isolated vacancy, at which the hops that were found join into an endless path. The energy to make the vacancy, its binding to other defects, and zero-point motion are left out.", "The supercell has 64 atoms and repeats every 11.9 Å, with the crystal's lattice held. The vacancy is made by removing Zn²⁺, against a uniform background charge, so no polaron goes with it.", "The potential's own figures, the neighbours at the saddle and the size corrections come from structures that the learned potential PET-MAD relaxed and DFT didn't. The potential was trained on r²SCAN, and has no notion of charge.", "Each energy has its own size correction, for the strain between the defect and its periodic copies, which the potential finds in a cell of 256 atoms. By a sum over point charges, the charge's interaction with its copies makes the barrier too high by about 1.4 eV divided by the static permittivity, which wasn't calculated.", "The limiting hop is that of DFT's path, and needn't be the one that sets the potential's own barrier.", "The search follows a limited number of forms and hops, and can miss a lower path.", "Fixed settings of the search for hops, unless a run says otherwise: BFGS relaxes the defect's forms to 0.015 eV/Å or for 150 steps, whichever comes first. Each hop is first relaxed halfway along, in up to 5 of the roomiest ways past the atoms in between. Only hops that may bear on a barrier, and a few more, get a band, by one of those ways. Another way gets one only if its middle lies below that band's top, so a lower way can be missed. A band starts with 5 to 9 images between its ends, and has springs of 1 eV/Å² and the improved tangent. FIRE moves it to 0.3 eV/Å or for 25 steps, and then, with its top image climbing and looser limits for the others, to 0.04 eV/Å or for 80 steps. A band that passes a resting place is split there. A top image that hasn't settled is then moved on its own, by BFGS. A hop is given up if its ends relax to other places, if over 0.12 eV/Å is left on its top image, or if an atom jumps over 2.2 Å between images. In a larger cell BFGS relaxes each form and saddle to 0.01 eV/Å or for 110 steps, with a saddle kept from moving along its band. Any band still running 120 minutes into the search is stopped, and so is any relaxation at 180 minutes.", "Fixed settings of DFT's correction of a hop: it takes up to 10 quasi-Newton steps, which start from the potential's force constants and move no atom over 0.2 Å. They end once the next is predicted to change the energy by under 0.02 eV, or 0.06 after the last that is allowed, and that change is added. A saddle whose first forces reach 0.15 eV/Å (rms) is also tested by a step off it, if any step is left.", "The remaining notes are on the crystal's structure and ground state.", "The gap in r²SCAN+rVV10 is typically 20 to 30% too narrow, by our tests."], "caution": "Some of these results are doubtful; see the notes after them.", "structure": {"cell": {"a": 4.125, "c": 5.939}, "sites": [["Cd", "1a", 0, 0, 0], ["Zn", "1c", 0.5, 0.5, 0.5], ["Se", "2g", 0, 0.5, 0.2739]], "relaxed_in": "r²SCAN+rVV10", "starting_structure": "a calculated one from the Materials Project"}, "values": {"barrier_by_its_own_sites_alone_eV": 1.29, "path_crosses_the_crystal": "in the ab plane", "hops_calculated_in_DFT": [{"between": "two Zn sites", "length_Å": 5.83, "direction": "along ⟨110⟩", "saddle_above_the_lowest_form_eV": 1.29}, {"between": "two Zn sites", "length_Å": 4.12, "direction": "along a", "saddle_above_the_lowest_form_eV": 1.3}], "neighbours_of_the_moving_ion": {"at_the_limiting_saddle": "4 Se at 2.45 Å and 2 Cd at 3.11 Å", "nearest_other_atom_there": "Zn at 3.13 Å", "nearest_Se_there_had_they_not_moved": "2.46 Å", "nearest_Se_when_it_is_on_its_lattice_site": "4 at 2.46 Å"}, "size_correction_in_the_barrier_eV": -0.12, "by_the_learned_potential_alone": {"barrier_by_its_own_sites_alone_eV": 1.31, "energies_along_the_limiting_hop_without_size_correction_eV": [0.0, 0.23, 0.86, 1.4, 1.53, 1.56, 1.53, 1.41, 0.88, 0.24, 0.0], "limiting_hop_bows_by_Å": 0.0}}, "ground_state": {"method": "r²SCAN+rVV10", "program": "dft", "energy_above_hull_meV_per_atom": 14, "magnetic_order": "none"}, "notes_on_the_results": {"notes": ["Only hops between Zn's own sites were tried, and the limiting one is 5.83 Å long, while Cd has like sites 4.16 Å from them. A path by way of those is probably lower, so this needn't be Zn's real barrier. In three zinc-blende alloys, an ion's barrier by such long hops was 1.7 to 2.3 times that by short ones, at a composition where it had most of the sites.", "For the vacancy and the saddle, DFT's energy is that of a structure which the potential relaxed and DFT didn't, since DFT's forces on it were already small. The search tries no hop longer than 6.3 Å, and the 1.29 eV hop is nearly that long, so it may have missed a lower path.", "On the potential's vacancy and saddle, r²SCAN+rVV10 found forces of 0.06 eV/Å (rms), for which the change from relaxing, under 0.02 eV, was only estimated.", "Of 3 candidate hops, the potential has a finished band for each. With no correction for the cell's size, it has the limiting hop's top at 1.56 eV. The lowest hop that this calculation left to the potential is one of 5.94 Å along c, with its top at 2.33 eV.", "Joining hops into one network in all three directions takes 1.75 eV, by a calculation that rests partly on structures which only the potential relaxed. The search tries no hop longer than 6.3 Å, and the 1.75 eV hop is nearly that long, so it may have missed a lower path. The 1.75 eV is by Zn's own sites alone, and a path by way of Cd's is probably lower.", "In the supercell the potential has 1.34 eV for the saddle that limits its own easiest path, and on the same structures, with no atom moved, a second potential, PET-OMat, has 1.27 eV.", "The remaining notes are on the crystal's structure and ground state.", "Another structure of this formula, one built by analogy in space group I-42d, lies 10 meV per atom below the crystal."]}, "run_times": {"this_property": ["The learned potential PET-MAD, relaxations and nudged elastic bands for a vacancy's hops, then single points of the smaller cell in PET-OMat (63 atoms, at least 3 paths, minima and saddles relaxed again with 255 atoms): 3.6 min on 16 vCPUs (AMD EPYC).", "The learned potential PET-MAD, finite-difference Hessian to precondition DFT's steps, 3 runs (63 atoms): 37 to 48 s each on 4 vCPUs (AMD EPYC), summing to 2.2 min.", "r²SCAN+rVV10 single point, 4 runs (63 atoms, 1 k-point, charged cell): 40 to 59 s each on 4 vCPUs (AMD EPYC), summing to 3.3 min.", "Together these used 80 vCPU-minutes."]}}